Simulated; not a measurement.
{"material": "A free film of polar orthorhombic (Pca2₁) Hf0.5Zr0.5O2 with (111) faces, 10 layers of cations thick, at its crystal's own lattice, with 1 × (F⁻ added on the polarisation's positive face and O replaced by F on its negative one) in the cell", "series": ["A free film of polar orthorhombic (Pca2₁) Hf0.5Zr0.5O2 with (111) faces, at its crystal's own lattice, with 1 × (F⁻ added on the polarisation's positive face and O replaced by F on its negative one) in the cell. What changes is the thickness.", "A free film of polar orthorhombic (Pca2₁) Hf0.5Zr0.5O2 with (111) faces, 10 layers of cations thick, at its crystal's own lattice. What changes is what cancels the polarisation's bound charge.", "A free film of a compound in the phase polar orthorhombic (Pca2₁) with (111) faces, 10 layers of cations thick, at its crystal's own lattice, with 1 × (F⁻ added on the polarisation's positive face and O replaced by F on its negative one) in the cell. What changes is the compound."], "method": "Plane-wave PAW DFT in VASP 6.6.1, with static nuclei and a 600 eV cutoff, on a neutral periodic film of Zr20Hf20O79F2 with 14 Å of vacuum and a dipole correction. It was cut from the crystal's r²SCAN+rVV10 structure (indexed on a cell of 5.248, 5.039 and 5.061 Å at 90.0°, 90.2° and 90.0°), with a face of 7.142 × 7.275 Å at 60.9°. Hf and Zr fill alternate planes, which cross the film. Energies are on a 1×2 k-mesh that is shifted off Γ. Levels are on a 2×2 one with Γ, which can miss a band's edge, and so are HSE06's energies, as differences from r²SCAN+rVV10's. One-shot HSE06 is HSE06's energy and levels on r²SCAN+rVV10's orbitals, without self-consistency. There is no vibrational energy, substrate or electrode. The learned potential PET-MAD, with an electrostatic term of ours, relaxed 768 arrangements of a face on 1 cut of the crystal, with the inside held, and then 35 whole films. It also relaxed 1 start made from the forms that like films take at another thickness or strain, in a smaller cell or in a like compound, or from its own with Hf and Zr exchanged. With steps from PET-MAD, r²SCAN+rVV10 relaxed 2 structures, and this is the lowest that keeps the phase. The others ended +0.25 eV from it. No larger cell was searched, and no other phase unless this film or a like one fell into it. Every atom was free, with no symmetry. The other functionals' values are single points on that structure and on its crystal's. By our own marks, a film keeps its phase if at most a twentieth of its middle layers' bonds break, as few are new, and as vectors they lie within 0.35 Å of the crystal's on average. A bond that moves by over 1.2 Å counts as broken.", "known_errors": ["We have no measured energy for this sort of ending.", "The crystals' ionisation energies in HSE06, one-shot or self-consistent, against 9 from photoemission on oxides and GaN: 7% off on average (our mark is 10%), and 3 are too large in size; the changes between them are 71% off (mark 50%), and 24 of 27 go the right way. This missed our marks.", "A search with twice the effort, from another seed, found a lower form, by over 0.02 J/m², in 3 of 34 films with an ending or moved ions that keep their phase. The largest gain was 0.09 J/m², or 8% of their mean surface energy.", "The records give the forms so found, but a film with no such start may have missed as much.", "In PBEsol, Quantum ESPRESSO's energies for each area differ from VASP's by 1.1% on average, in 82 of our bare films.", "On average over the 306 of our bare Hf0.5Zr0.5O2 films that had both, one-shot HSE06 differs from self-consistent HSE06 by 0.2% in the energy for each area, +0.05 eV (+0.6%) in the ionisation energy and +0.13 eV (+2.4%) in the gap."], "thickness_at_the_crystal's_density_nm": 2.95, "r²SCAN+rVV10_phase": "Of the 137 bonds that its middle has as cut, it has broken 0, and it has made 0 new. As vectors they lie 0.02 Å from the crystal's. The coordination there is 6.8. So it keeps its phase.", "energies": {"about": "The film's energy over that of its crystal and the gases, for the area of its two faces, so it's their mean. The cell takes up 2 HF and gives off 1 H2O, as free molecules at 0 K.", "surface_energy_J_per_m2": {"r²SCAN+rVV10": 1.06, "r²SCAN": 0.833, "PBEsol": 0.812, "LDA": 1.0, "one-shot HSE06": 0.77, "spread_as_percent_of_the_main_value": 27}, "the_compound's_usual_phase": "monoclinic (P2₁/c)", "the_film's_energy_over_that_phase's_crystal_and_the_gases_meV_per_cation": {"r²SCAN+rVV10": 188.8, "r²SCAN": 172.6, "PBEsol": 170.3, "LDA": 184.9, "one-shot HSE06": 175.2}, "its_own_crystal's_part_of_that_meV_per_cation": {"r²SCAN+rVV10": 38.7, "r²SCAN": 54.6, "PBEsol": 55.2, "LDA": 43.3, "one-shot HSE06": 66.1}, "energy_of_the_change_from_the_bare_film_eV": {"for": "each pair of charges", "r²SCAN+rVV10": -4.295, "r²SCAN": -4.103, "PBEsol": -3.883, "LDA": -4.218, "one-shot HSE06": -3.724, "methods_agree_on_the_sign": "yes"}}, "r²SCAN+rVV10_stress": {"about": "The film's stress beyond its crystal's, as the mean of its two faces. It's positive where a face would shrink, and x is along the cell's first axis.", "surface_stress_N_per_m": {"xx": 4.95, "yy": 3.26, "xy": 0.2}}, "r²SCAN+rVV10_polarisation": {"the_crystal's_bound_charge_by_formal_charges": "0.87 e on each face of the cell (31 μC/cm²), positive on the bottom", "opposite_charge_of_the_moved_ions_e": 1, "cations'_mean_shift_against_the_anions_along_x_y_and_the_normal_A": {"in_the_crystal": [0.204, -0.127, -0.16], "in_the_film's_middle": [0.205, -0.129, -0.178]}, "about_that_shift": "The film's is the crystal's, plus the mean change in each middle cation's offset from the centre of the 8 anions that are its nearest in the unstrained crystal.", "that_shift_in_the_middle_along_the_crystal's_as_percent_of_it": 104}, "levels_eV": {"the_top's_vacuum_over_the_bottom's": {"r²SCAN+rVV10": -0.83, "r²SCAN": -0.83, "PBEsol": -0.73, "LDA": -0.7}, "about_the_edges": "Against the vacuum beside each face. The film's own edges are its last filled and first empty levels, wherever in the film they lie. The crystal's edges are those of the bulk, placed by the mean potential at the middle layers' cations, so they leave out surface states and confinement.", "the_film's_own_edges": {"r²SCAN+rVV10": {"top": {"ionisation_energy": 6.53, "electron_affinity": 2.63}, "bottom": {"ionisation_energy": 7.37, "electron_affinity": 3.46}, "gap": 3.9}, "one-shot HSE06": {"top": {"ionisation_energy": 7.29, "electron_affinity": 2.14}, "bottom": {"ionisation_energy": 8.12, "electron_affinity": 2.98}, "gap": 5.14}}, "the_crystal's_edges": {"r²SCAN+rVV10": {"top": {"ionisation_energy": 6.98, "electron_affinity": 2.43}, "bottom": {"ionisation_energy": 7.81, "electron_affinity": 3.27}, "gap": 4.55}, "one-shot HSE06": {"top": {"ionisation_energy": 7.73, "electron_affinity": 1.95}, "bottom": {"ionisation_energy": 8.56, "electron_affinity": 2.78}, "gap": 5.78}}, "change_in_the_crystal's_ionisation_energy_from_the_bare_film_as_the_faces'_mean": {"r²SCAN+rVV10": 0.1, "one-shot HSE06": 0.1, "methods_agree_on_the_sign": "yes"}}, "r²SCAN+rVV10_structure": {"about": "Coordinations are Hoppe's effective ones, with their weighted bond lengths. An anion's charge is Bader's, with its hydrogens'. A face's anions are those down to 1.2 Å under its outer layer of cations.", "space_group_within_0.05_A": "P1", "its_cut_leaves_two_like_faces": false, "the_crystal": {"coordination": 6.8, "bond_A": 2.139, "bader_charge_e": 2.67, "anions": ["4 O on 3 cations at 2.11 Å, -1.33 e", "4 O on 4 cations at 2.18 Å, -1.35 e"]}, "layers_of_cations_from_the_top": {"coordination": [5.9, 6.8, 6.8, 6.8, 6.8, 6.8, 6.8, 6.8, 6.7, 5.8], "bond_A": [2.115, 2.139, 2.139, 2.139, 2.14, 2.14, 2.14, 2.14, 2.139, 2.124], "bader_charge_e": [2.66, 2.68, 2.67, 2.67, 2.67, 2.67, 2.67, 2.67, 2.67, 2.66]}, "spacings_between_them_A": [2.937, 2.953, 2.948, 2.948, 2.947, 2.947, 2.946, 2.943, 2.954], "their_changes_from_the_crystal's_percent": [-0.4, 0.1, 0.0, 0.0, -0.1, 0.0, -0.1, -0.2, 0.2], "each_face's_anions_and_any_foreign_ones_inside": {"top": ["1 F on 2 cations at 2.17 Å, -0.78 e", "1 O on 2 cations at 1.99 Å, -1.26 e", "4 O on 3 cations at 2.15 Å, -1.33 e", "2 O on 4 cations at 2.18 Å, -1.33 e"], "bottom": ["1 F on 1 cation at 1.98 Å, -0.75 e", "1 O on 2 cations at 2.00 Å, -1.24 e", "4 O on 3 cations at 2.17 Å, -1.33 e", "2 O on 4 cations at 2.18 Å, -1.35 e"]}, "cell_A": [[7.142, 0.0, 0.0], [3.541, 6.355, 0.0], [0.0, 0.0, 43.2]], "fractional_positions": {"F": "0.9538 0.8613 0.8376; 0.4766 0.7287 0.1624", "O": "0.4423 0.5578 0.8303; 0.0116 0.4565 0.8260; 0.5048 0.9228 0.8246; 0.8446 0.2324 0.8140; 0.3754 0.2739 0.7966; 0.8351 0.7732 0.7882; 0.2109 0.8635 0.7875; 0.6337 0.5455 0.7693; 0.1025 0.2426 0.7626; 0.6899 0.1344 0.7598; 0.1810 0.5818 0.7571; 0.5030 0.9301 0.7446; 0.0350 0.9513 0.7282; 0.4981 0.4509 0.7210; 0.8811 0.5404 0.7185; 0.2872 0.2284 0.7008; 0.7557 0.9336 0.6945; 0.3515 0.8160 0.6921; 0.8392 0.2664 0.6884; 0.1622 0.6129 0.6766; 0.6959 0.6332 0.6600; 0.1562 0.1306 0.6524; 0.5345 0.2284 0.6503; 0.9449 0.9103 0.6328; 0.4140 0.6185 0.6265; 0.0123 0.4980 0.6237; 0.4989 0.9495 0.6202; 0.8215 0.2962 0.6084; 0.3552 0.3170 0.5916; 0.8159 0.8134 0.5842; 0.1936 0.9112 0.5820; 0.6036 0.5934 0.5646; 0.0734 0.3016 0.5582; 0.6718 0.1808 0.5555; 0.1581 0.6327 0.5519; 0.4806 0.9793 0.5402; 0.0146 0.0001 0.5234; 0.4753 0.4963 0.5159; 0.8523 0.5944 0.5138; 0.2628 0.2764 0.4964; 0.7325 0.9848 0.4900; 0.3313 0.8637 0.4873; 0.8174 0.3158 0.4836; 0.1399 0.6622 0.4720; 0.6739 0.6832 0.4551; 0.1346 0.1793 0.4477; 0.5113 0.2777 0.4455; 0.9218 0.9594 0.4282; 0.3918 0.6677 0.4218; 0.9906 0.5466 0.4191; 0.4765 0.9989 0.4154; 0.7992 0.3454 0.4038; 0.3330 0.3664 0.3868; 0.7939 0.8622 0.3795; 0.1703 0.9606 0.3774; 0.5814 0.6424 0.3600; 0.0503 0.3519 0.3535; 0.6500 0.2297 0.3509; 0.1356 0.6817 0.3472; 0.4576 0.0290 0.3359; 0.9924 0.0497 0.3188; 0.4534 0.5445 0.3113; 0.8260 0.6457 0.3088; 0.2403 0.3244 0.2915; 0.7068 0.0379 0.2858; 0.3122 0.9127 0.2830; 0.7955 0.3655 0.2787; 0.1150 0.7124 0.2693; 0.6526 0.7324 0.2494; 0.1109 0.2281 0.2427; 0.4882 0.3281 0.2402; 0.8876 0.0095 0.2252; 0.3478 0.7351 0.2198; 0.9770 0.5919 0.2141; 0.4488 0.0512 0.2109; 0.7654 0.4067 0.1955; 0.3134 0.4067 0.1788; 0.7748 0.9072 0.1753; 0.0914 0.0453 0.1746", "Hf": "0.6867 0.5888 0.8132; 0.6904 0.0613 0.8076; 0.3679 0.2649 0.7441; 0.3527 0.7538 0.7429; 0.0287 0.9446 0.6763; 0.0165 0.4326 0.6734; 0.6878 0.6281 0.6080; 0.6754 0.1162 0.6055; 0.3475 0.3111 0.5398; 0.3348 0.7992 0.5372; 0.0067 0.9941 0.4716; 0.9941 0.4821 0.4690; 0.6660 0.6772 0.4034; 0.6532 0.1654 0.4008; 0.3255 0.3599 0.3351; 0.3129 0.8479 0.3326; 0.9852 0.0417 0.2673; 0.9713 0.5335 0.2640; 0.6440 0.7346 0.1985; 0.6297 0.2105 0.1963", "Zr": "0.1799 0.6061 0.8080; 0.1758 0.1359 0.8077; 0.8480 0.8019 0.7400; 0.8355 0.2948 0.7375; 0.5046 0.4890 0.6719; 0.4952 0.9768 0.6696; 0.1651 0.1711 0.6035; 0.1542 0.6607 0.6013; 0.8243 0.8544 0.5353; 0.8135 0.3435 0.5330; 0.4837 0.5373 0.4670; 0.4728 0.0266 0.4648; 0.1428 0.2205 0.3987; 0.1321 0.7095 0.3966; 0.8026 0.9027 0.3308; 0.7910 0.3928 0.3282; 0.4590 0.5879 0.2624; 0.4519 0.0756 0.2605; 0.1243 0.2713 0.1955; 0.1113 0.7771 0.1904"}}, "run_times": ["a crystal's r²SCAN+rVV10 relaxation in VASP, with steps from PET-MAD, 2 runs (12 atoms): 255 to 281 s each on 16 vCPUs (AMD EPYC, Intel Xeon).", "a search of the faces with the learned potential PET-MAD, 5 runs (120 to 121 atoms): 287 to 401 s each on 16 vCPUs (AMD EPYC, Intel Xeon).", "a film's r²SCAN+rVV10 relaxation in VASP, with steps from PET-MAD, 10 runs (120 to 121 atoms): 951 to 15,457 s each on 32 vCPUs (AMD EPYC).", "relaxations with the learned potential PET-MAD, 4 runs (120 to 121 atoms): 63 to 172 s each on 8 vCPUs (AMD EPYC, Intel Xeon).", "a film's single points in VASP, in r²SCAN+rVV10, r²SCAN, PBEsol and the LDA, with Bader's charges by critic2, 2 runs (120 to 121 atoms): 3,341 to 5,381 s each on 32 vCPUs (AMD EPYC).", "a film's one-shot HSE06 single point in VASP, after one in r²SCAN+rVV10, 2 runs (120 to 121 atoms): 3,766 to 9,034 s each on 32 vCPUs (AMD EPYC, Intel Xeon).", "a crystal's single points in VASP, in r²SCAN+rVV10, r²SCAN, PBEsol and the LDA, with Bader's charges by critic2 (12 atoms): 248 s on 8 vCPUs (AMD EPYC).", "a crystal's one-shot HSE06 single point in VASP, after one in r²SCAN+rVV10, 3 runs (12 atoms): 174 to 248 s each on 8 vCPUs (AMD EPYC).", "a crystal's single points in VASP, in r²SCAN+rVV10, r²SCAN, PBEsol and the LDA, with Bader's charges by critic2, 2 runs (12 atoms): 169 to 322 s each on 16 vCPUs (AMD EPYC).", "a molecule's r²SCAN+rVV10 relaxation in VASP, and its single points in the other functionals, 2 runs (2 to 3 atoms): 457 to 496 s each on 16 vCPUs (AMD EPYC)."]}